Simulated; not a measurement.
{"formula": "MnRu2Zn", "space_group": "P4/mmm", "property": "electric field gradients and quadrupole couplings", "method": {"name": "r²SCAN", "program": "dft", "known_error": "In our tests on 74 crystals, none a known magnet or with a U, 83 quadrupole couplings lay typically 10% from the measured ones, but small ones can be far off, and in four salts with nearly degenerate d orbitals Fe's Mössbauer splittings were mostly 1.6 to 3 times too large."}, "notes": ["The gradients are for atoms at rest. Vzz is the tensor's principal value of largest size. A coupling is the size of eQVzz/h, for the isotope's tabulated quadrupole moment Q (Stone, IAEA, INDC(NDS)-0833, 2021).", "The gradients are those of the magnetic state, whose order, uneven filling of the orbitals or slight distortion can give a site a gradient or an asymmetry that the structure's symmetry forbids. Where it makes a site's atoms differ, the largest is given. An NQR line leaves out the hyperfine field of that order, which would split it.", "The remaining notes are on the crystal's structure and ground state.", "r²SCAN can give a metal moments that are too large, or that the real one lacks, and can choose the wrong order."], "caution": "Some of these results are doubtful; see the notes after them.", "structure": {"cell": {"a": 2.966, "c": 6.039}, "sites": [["Mn", "1a", 0, 0, 0], ["Ru", "2h", 0.5, 0.5, 0.2432], ["Zn", "1b", 0, 0, 0.5]], "relaxed_in": "r²SCAN", "starting_structure": "a calculated one from the Alexandria database"}, "values": {"sites": {"Mn": {"Vzz_1e21_V_per_m2": 0.92, "asymmetry": 0.0, "Vzz_axis": "along c", "isotope": "55Mn", "quadrupole_coupling_size_MHz": 7.31, "highest_NQR_line_MHz": 2.19}, "Ru": {"Vzz_1e21_V_per_m2": -1.45, "asymmetry": 0.0, "isotope": "101Ru", "quadrupole_coupling_size_MHz": 16.2, "highest_NQR_line_MHz": 4.85}, "Zn": {"Vzz_1e21_V_per_m2": 0.09, "asymmetry": 0.0, "isotope": "67Zn", "quadrupole_coupling_size_MHz": 0.258, "highest_NQR_line_MHz": 0.077}}}, "ground_state": {"method": "r²SCAN", "program": "dft", "energy_above_hull_meV_per_atom": 49, "magnetic_order": "antiferromagnetic"}, "notes_on_the_results": {"notes": ["By Löwdin's projections, Mn's d orbitals hold 5.55 electrons, and dxy + dx²−y² − (dxz + dyz)/2 − dz² is +0.04, with z along the axis of Vzz. These counts move charge from anions to cations, so they compare only between sites with like neighbours, and to about 0.03 electron. A positive imbalance makes Vzz more positive, but uneven p orbitals, which aren't counted, often outweigh it.", "At Ru and Zn, a coarser mesh of k-points may change the gradient by up to a quarter, or by 0.04 × 10²¹ V/m² where it is small."]}, "run_times": {"this_property": ["r²SCAN single point with electric field gradients, 2 runs (8 atoms, spin-polarised): 19 s (1,734 k-points) and 31 s (3,920 k-points) on 16 vCPUs (AMD EPYC).", "r²SCAN single point (8 atoms, 864 k-points, spin-polarised): 33 s on 4 vCPUs (AMD EPYC).", "Together these used 16 vCPU-minutes."]}}